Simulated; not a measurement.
{"formula": "CaIr4Sn6", "space_group": "I-42m", "property": "optical response and colour of a metal", "method": {"name": "r²SCAN", "program": "dft", "known_error": "In our tests on 21 metals, its reflectance near 633 nm missed the measured one by 4 percentage points in the median, but by 19 to 28 in copper, TiN and AuAl₂, and in an earlier test by 38 in VN."}, "notes": ["The spectrum is that of independent particles, without local fields or spin–orbit coupling. The free electrons' damping isn't calculated, but taken as 0.1 eV. The transitions between bands are smeared by 0.1 eV, and their lifetimes, which would smooth peaks and dips, are left out.", "A reflectance is a flat surface's at normal incidence, and the colour is that of its mirror reflection in daylight. They and ε are means over polarisations. The film is free-standing and has that mean ε, and the sunlight is AM1.5G. The sphere is far smaller than the wavelength, and a value for a range is a mean over photon energy. The dip is the lowest clear local minimum from 390 to 750 nm, and its place is only rough.", "The lowest plasmon is taken as the first energy at which ε₁ rises through zero with an ε₂ under 2, or under 5 if that zero is sharp. The strongest peak of energy loss can lie far higher. Over 8 eV ε₁ often grazes zero, so the plasmon can be many eV wide, and another zero could have counted. Its energy hasn't been tested against measurement."], "structure": {"cell": {"a": 6.988, "c": 9.683}, "sites": [["Ca", "2a", 0, 0, 0], ["Ir", "8i", 0.1826, 0.1826, 0.4211], ["Sn", "4c", 0, 0.5, 0], ["Sn", "8i", 0.1659, 0.1659, 0.7027]], "relaxed_in": "r²SCAN", "starting_structure": "a calculated one, made by putting other elements into a structure from the Materials Project or the Crystallography Open Database and relaxing it with the learned potential PET-OMat"}, "values": {"unscreened_plasma_energy_of_free_electrons_eV": 2.96, "least_unscreened_plasma_energy_over_polarisations_eV": 1.74, "polarisation_of_plasmon_and_onset": "across c", "lowest_plasmon_eV": 16.25, "interband_onset_eV": null, "reflectance_percent": {"450 nm": 46, "550 nm": 48, "633 nm": 41, "650 nm": 40}, "permittivity_at_633_nm": {"ε1": 18, "ε2": 8.6}, "dip_in_reflectance": {"wavelength_nm": 450, "reflectance_percent": 46}, "interband_ε2": {"0.5 eV": 15, "0.75 eV": 5.5, "1 eV": 9.5, "1.25 eV": 11, "1.5 eV": 8.8, "2 eV": 9.2, "3 eV": 20, "5 eV": 11}, "colour_CIELAB": {"L*": 74, "a*": -5, "b*": -1, "C*": 5}, "sunlight_absorbed_by_an_opaque_piece_percent": 56, "daylight_through_a_10_nm_film_percent": 24, "width_of_hyperbolic_range_eV": 0.28, "absorption_of_a_small_sphere_in_water_um2_per_um3": {"400 to 700 nm": 7.6, "700 to 1350 nm": 4.6}, "mean_interband_ε2_from_800_to_2500_nm": 8.9}, "ground_state": {"method": "r²SCAN", "program": "dft", "energy_above_hull_meV_per_atom": 0, "magnetic_order": "none"}, "notes_on_the_results": {"notes": ["The free electrons' plasma energy is 2.96 eV (3.4 across c and 1.7 along c). The plasmon is given for light polarised across c, where the crystal conducts best. That polarisation's ε₁ first rises through zero at 0.85 eV, but with an ε₂ of 8.8 that is too damped to count as a plasmon. The lowest zero that is sharp, or has little loss, is the plasmon at 16.25 eV.", "Up to 8 eV, the mean ε₂ of the transitions between bands has local peaks of 11 at 1.2 eV, 23 at 2.5 eV and 20 at 3.2 eV. For light polarised across c, the ε₂ of the transitions between bands is already over 1 at 0.3 eV, the lowest energy that is looked at, so no onset is given. A clear window, in which it stays under 1 just above the plasmon, is looked for only where the plasmon lies under 5 eV.", "At 633 nm, depending on the polarisation, it reflects 40% across c and 44% along c, a contrast of 4 points.", "Between 0.5 and 5 eV, a small sphere of it in water absorbs with its most prominent peak at 0.80 eV, where its cross-section for each volume is 6.8 μm² per μm³ and ε is −2.7 + 8.7i for the polarisation that absorbs most. By 5 eV that cross-section has risen further, to 45. The sphere's plasmon needs ε₁ near −3.5 and a small ε₂.", "From 0.43 eV to 0.71 eV the crystal is hyperbolic: ε₁ is negative for one polarisation and positive for another, and in both larger in size than ε₂. The loss matters least at 0.60 eV, where ε is −24 + 16i across c and 17 + 3.1i along c. Its lower end is set by the negative ε₁, and just beyond it ε is −50 + 51i across c. Its upper end is set by the negative ε₁, and just beyond it ε is −9.2 + 9.5i across c."]}, "run_times": {"this_property": ["r²SCAN single point with independent-particle optics (11 atoms, 7×7×7 k-mesh, 175 bands, k·p interpolation between the k-points): 2.5 min on 4 vCPUs (AMD EPYC)."]}}